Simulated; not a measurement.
{"formula": "CdSiP2", "space_group": "I-42d", "property": "Seebeck coefficient against doping and temperature", "of": {"carriers": "electrons"}, "method": {"name": "Boltzmann equation at a constant relaxation time, on HSE06's bands with spin–orbit coupling, as our own script fitted them to its levels and r²SCAN's", "program": "The DFT code and BoltzTraP2 26.3.1", "known_error": "In our only tests with gaps over 1 eV in r²SCAN, on three oxides and TiCoSb, whose gaps reach 2.2 eV, it fell short of all 14 measured coefficients, typically by a third."}, "notes": ["BoltzTraP2 interpolated the bands from 179 k-points that symmetry leaves distinct, and misses further points near the edges by about 1 meV.", "Each mass is that of one parabolic band with as many electrons and the same conductivity or Seebeck coefficient.", "The values without an axis are for grains of all orientations side by side.", "While one sign of carrier conducts, the coefficient depends on how the relaxation time changes with energy, and not on its length. The second set of values has scattering in proportion to the density of states, which in doped crystals missed measurements by more, nearly always falling short, and sometimes had the wrong sign.", "Doping only moves the Fermi level in the static crystal's bands, which is crude at 10²¹ per cm³. Phonon drag and polarons are left out, and whether the crystal can be so doped or so heated isn't calculated.", "The remaining notes are on the crystal's structure and ground state.", "The gap in r²SCAN is typically 20 to 30% too narrow, by our tests."], "caution": "Some of these results are doubtful; see the notes after them.", "structure": {"cell": {"a": 5.696, "c": 10.476}, "sites": [["Cd", "4a", 0, 0, 0], ["Si", "4b", 0, 0, 0.5], ["P", "8d", 0.2963, 0.25, 0.125]], "relaxed_in": "r²SCAN", "starting_structure": "a calculated one from the Open Quantum Materials Database"}, "values": {"net_doping_per_cm3": [1e+18, 1e+19, 1e+20, 1e+21], "seebeck_coefficient_microvolt_per_K": {"300 K": [-361, -175, -57, null], "600 K": [-462, -270, -128, null], "900 K": [-545, -352, -192, -93]}, "seebeck_coefficient_with_scattering_by_density_of_states_microvolt_per_K": {"300 K": [-310, -132, -22, null], "600 K": [-398, -206, -48, null], "900 K": [-452, -257, -84, -21]}, "seebeck_coefficient_by_axis_microvolt_per_K": {"a": {"300 K": [-360, -174, -55, null], "600 K": [-458, -266, -121, null], "900 K": [-536, -342, -181, -88]}, "c": {"300 K": [-365, -180, -64, null], "600 K": [-476, -285, -152, null], "900 K": [-576, -383, -225, -100]}}, "conductivity_over_relaxation_time_1e18_per_ohm_m_s": {"300 K": [0.081, 0.79, 7.2, null], "600 K": [0.076, 0.76, 7.1, null], "900 K": [0.073, 0.72, 6.9, 58]}, "conductivity_over_relaxation_time_by_axis_1e18_per_ohm_m_s": {"a": {"300 K": [0.097, 0.95, 8.4, null], "600 K": [0.091, 0.89, 8.1, null], "900 K": [0.083, 0.83, 7.6, 56]}, "c": {"300 K": [0.048, 0.48, 4.8, null], "600 K": [0.048, 0.48, 5.0, null], "900 K": [0.051, 0.51, 5.4, 62]}}, "fermi_level_above_the_conduction_band_bottom_eV": {"300 K": [-0.04, 0.03, 0.2, null], "600 K": [-0.14, -0.01, 0.18, null], "900 K": [-0.27, -0.09, 0.14, 0.49]}, "conductivity_mass_in_electron_masses": {"300 K": [0.35, 0.36, 0.39, null], "600 K": [0.37, 0.37, 0.4, null], "900 K": [0.39, 0.39, 0.41, 0.49]}, "seebeck_mass_in_electron_masses": {"300 K": [0.36, 0.36, 0.42, null], "600 K": [0.39, 0.4, 0.53, null], "900 K": [0.5, 0.51, 0.65, 1.1]}, "highest_power_factor_over_relaxation_time_1e10_W_per_m_K2_s": {"300 K": 7.9, "600 K": 25, "900 K": 50}, "doping_at_that_power_factor_per_cm3": {"300 K": 4e+20, "600 K": 6e+20, "900 K": 9e+20}, "seebeck_coefficient_at_that_power_factor_microvolt_per_K": {"300 K": -52, "600 K": -83, "900 K": -96}, "with_a_coefficient_of_at_least_100_microvolt_per_K": {"highest_power_factor_over_relaxation_time_1e10_W_per_m_K2_s": {"300 K": 2.6, "600 K": 23, "900 K": 50}, "doping_at_that_power_factor_per_cm3": {"300 K": 2e+19, "600 K": 3e+20, "900 K": 8e+20}, "seebeck_coefficient_at_that_power_factor_microvolt_per_K": {"300 K": -130, "600 K": -100, "900 K": -101}}, "gap_of_these_bands_eV": 2.0}, "ground_state": {"method": "r²SCAN", "program": "dft", "energy_above_hull_meV_per_atom": 0, "magnetic_order": "none"}, "notes_on_the_results": {"notes": ["The bands are r²SCAN's, corrected by a fit to HSE06's own levels at 54 k-points. Near the edges the fit misses a point that is left out of it by about 2 meV, on average.", "The bands have a gap of 2.00 eV, against a gap of 1.60 eV in r²SCAN with spin–orbit coupling.", "Within 0.3 eV of their bottom, the conduction bands have minima at Γ (one valley) and at a point near k = (0.19, 0, 1) (4 valleys, 0.28 eV higher). Here k is in the reciprocal axes of the conventional cell. Valleys with a barrier of under 15 meV between them count as one.", "A null Seebeck coefficient at one doping is where the Fermi level would lie over 0.5 eV beyond the gap, which wasn't calculated.", "The highest power factor is sought among the dopings of 10¹⁷ to 10²¹ per cm³ that give the coefficient the carriers' own sign, and leave the Fermi level within 0.5 eV of the gap. At 300, 600 and 900 K its coefficient is under 100 μV/K in size, so the carriers' own conduction of heat would leave a poor thermoelectric."]}, "run_times": {"this_property": ["r²SCAN+SOC single point with band energies, 3 runs (8 atoms, 75 k-points): from 10 s (bands at 30 k-points) to 31 s (bands at 95 k-points) on 16 vCPUs, summing to 61 s.", "r²SCAN+SOC single point with band energies, 2 runs (8 atoms, 75 k-points): 15 s (bands at 3 k-points) and 29 s (bands at 8 k-points) on 4 vCPUs (AMD EPYC).", "Gaussian-process model of a hybrid's correction to the bands, 3 runs: 1 to 2 s each on 4 vCPUs (AMD EPYC), summing to 5 s.", "HSE06+SOC single point with band energies, 2 runs (8 atoms, 32 k-points, light settings): 4.0 min (bands at 20 k-points) and 8.1 min (bands at 26 k-points) on 16 vCPUs (AMD EPYC).", "BoltzTraP2, band interpolation and Boltzmann transport (8 atoms, 16 bands, 179 irreducible k-points): 12 s on 4 vCPUs (AMD EPYC).", "BoltzTraP2, band interpolation and search for valleys (8 atoms, 16 bands, 179 irreducible k-points): 10 s on 4 vCPUs (AMD EPYC).", "Together these used 3.6 vCPU-hours."]}}